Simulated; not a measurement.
{"material": "amorphous Si₆₀Al₄₀ oxynitride with 31% N", "family": "silicate glasses and oxynitrides", "design": {"base": "Si", "second": "Al", "second_percent": 40, "third": null, "third_percent": 0, "fourth": null, "fourth_percent": 0, "nitrogen": 31}, "nominal_atomic_percent": {"Al": 15.63, "N": 18.88, "O": 42.03, "Si": 23.45}, "method": "One cell of this glass, which learned potentials quenched from the melt and DFT then relaxed. One cell's values scatter about the glass's. Springs kept the hot anions from pairing. So fast a quench leaves more disorder than a real glass has, and the composition may really crystallise or unmix. VASP then calculated the cells in r²SCAN+rVV10 at one k-point, without spin. A learned potential proposes how the ions follow a strain or a field, and directions in which it slides are pinned. That can leave one cell's modulus a fifth too high. The moduli are Voigt's averages, an upper bound. Neighbours are counted within 1.32 times the cation's usual distance to its three nearest anions, and their means are over the cations. The mean bond length averages each kind of bond's median. The formation energy is from the elements' crystals and molecules, with no correction. The electrons' responses are plain r²SCAN's. The spectrum is of independent electrons on a finer mesh, with the empty bands raised by HSE06's shift. Tauc's line is fitted where α is 30,000 to 200,000 per cm, and no gap is given where it ends well below the cells' lowest transitions. The index is at 633 nm, from ε∞ in a finite field, with that spectrum's dispersion.", "check_against_measurements": {"summary": "Against measurements on dense films and bulk glasses of oxides and oxynitrides, this method's mean error, and its root-mean-square error in a change, were: density 1% low and 5% (45 cases); Young's modulus 18% low and 21% (29 cases); index 1% high and 3% (34 cases); dielectric constant κ 3% low and 37% (76 cases); Tauc gap 13% low and 23% (31 cases, and 1 with no value). Over amorphous materials of all sorts, they were 1% high and 2% for 50 bond lengths, and 1% high and 13% for 53 coordination numbers. No formation energy or thermal conductivity was compared.", "properties": {"density": {"bar": "met", "least_change_taken_as_resolved": "12%"}, "Young's modulus": {"bar": "missed, with an error in a change of 21% (23% among films), against a bar of 11% and 64% for predicting no change", "least_change_taken_as_resolved": "26%"}, "refractive index": {"bar": "missed, with an error in a change of 4.1% among films, against a bar of 3.5% and 19% for predicting no change", "least_change_taken_as_resolved": "7%"}, "dielectric constant κ": {"bar": "missed, with an error in a change of 37% (45% among films), against a bar of 15% and 90% for predicting no change", "least_change_taken_as_resolved": "57%"}, "Tauc gap": {"bar": "missed, with an error in a change of 23%, against a bar of 9% and 39% for predicting no change", "least_change_taken_as_resolved": "26%"}, "mean bond length": {"bar": "missed, with an error in a change of 2.7% among films, against a bar of 2% and 22% for predicting no change", "least_change_taken_as_resolved": "4%"}, "mean coordination number": {"bar": "missed, with an error in a change of 13% (15% among films), against a bar of 10% and 69% for predicting no change", "least_change_taken_as_resolved": "17%"}}}, "atoms_in_the_cell": {"Al": 16, "N": 18, "O": 41, "Si": 22}, "density_g_per_cm3": 2.975, "youngs_modulus_gpa": 165.69, "mean_coordination": 4.132, "mean_bond_length_angstrom": 1.746, "formation_energy_ev_per_atom": -2.41, "static_dielectric_constant": 7.62, "refractive_index": 1.754, "tauc_gap_ev": 5.549, "bulk_modulus_gpa": 116.081, "shear_modulus_gpa": 65.64, "electronic_dielectric_constant": 3.02, "hse06_gap_between_levels_at_gamma_ev": 4.526, "failures": [], "structure_from_the_learned_potential": {"cubic_cell_side_angstrom": 10.309, "positions_angstrom": {"Al": [[4.353, 2.107, 9.029], [6.779, 2.936, 6.599], [7.18, 9.775, 4.536], [3.544, 4.333, 3.493], [2.156, 9.453, 0.685], [3.541, 6.763, 8.072], [9.896, 8.603, 3.995], [2.371, 10.063, 3.918], [7.17, 2.328, 3.557], [9.125, 0.802, 7.564], [8.664, 5.474, 7.723], [1.707, 1.147, 6.648], [1.876, 2.585, 0.86], [4.458, 8.122, 5.411], [0.445, 6.433, 5.949], [0.24, 7.73, 1.033]], "N": [[0.408, 9.044, 9.972], [1.488, 0.841, 0.841], [8.487, 8.693, 5.165], [1.57, 9.865, 7.598], [9.728, 4.411, 8.835], [0.563, 10.123, 4.022], [3.509, 4.905, 7.815], [7.025, 9.466, 2.732], [7.108, 5.912, 4.564], [6.916, 4.683, 7.259], [4.086, 0.787, 7.636], [8.098, 9.56, 7.813], [0.334, 3.589, 1.14], [10.063, 7.58, 7.282], [3.464, 9.462, 9.677], [9.75, 1.421, 9.167], [1.795, 8.138, 1.959], [6.227, 6.822, 1.63]], "O": [[5.612, 1.917, 2.959], [0.006, 2.445, 3.674], [0.658, 7.219, 4.326], [2.661, 5.807, 3.248], [4.827, 9.072, 1.374], [3.562, 3.821, 5.139], [9.417, 4.835, 3.37], [3.843, 8.39, 7.154], [2.96, 8.351, 4.381], [9.36, 8.293, 2.303], [6.206, 0.08, 9.622], [1.924, 2.829, 6.883], [6.858, 5.528, 9.647], [6.114, 7.924, 9.233], [9.325, 5.309, 5.958], [10.019, 6.226, 0.474], [7.668, 3.401, 4.938], [1.786, 5.458, 6.032], [3.448, 0.402, 2.738], [7.585, 6.994, 7.103], [3.065, 0.684, 5.336], [5.18, 4.739, 3.069], [7.521, 3.15, 9.747], [8.014, 8.752, 0.217], [4.554, 1.323, 0.565], [8.138, 2.922, 2.27], [9.155, 0.43, 1.323], [5.053, 6.621, 6.149], [2.003, 5.097, 10.182], [1.974, 7.345, 8.572], [5.296, 7.586, 3.721], [4.285, 6.344, 9.749], [5.446, 9.697, 5.359], [5.703, 2.761, 8.094], [3.205, 2.979, 2.204], [8.272, 2.358, 7.424], [8.201, 0.966, 4.335], [4.904, 3.927, 9.969], [2.818, 2.883, 9.609], [10.197, 1.16, 6.129], [5.794, 1.822, 5.635]], "Si": [[7.184, 9.157, 9.197], [5.847, 6.628, 10.231], [6.006, 6.062, 3.212], [3.381, 4.547, 9.462], [4.824, 10.044, 0.098], [8.432, 4.836, 4.64], [8.328, 9.413, 1.66], [2.698, 4.195, 6.473], [0.027, 0.456, 0.125], [4.252, 1.675, 2.203], [6.52, 6.012, 6.231], [3.213, 9.679, 8.034], [9.647, 3.422, 2.494], [4.627, 0.788, 6.015], [2.096, 7.276, 3.361], [8.91, 2.89, 8.963], [8.588, 8.297, 6.772], [9.907, 1.098, 4.471], [5.858, 8.342, 2.327], [6.336, 4.056, 9.034], [0.847, 8.464, 8.353], [0.354, 4.859, 10.268]]}}, "structure_relaxed_by_dft": {"cubic_cell_side_angstrom": 10.3, "positions_angstrom": {"Al": [[4.353, 2.122, 9.032], [6.781, 2.93, 6.588], [7.167, 9.782, 4.547], [3.543, 4.318, 3.486], [2.143, 9.437, 0.686], [3.544, 6.753, 8.054], [9.892, 8.601, 3.994], [2.373, 10.057, 3.92], [7.163, 2.331, 3.555], [9.12, 0.803, 7.547], [8.669, 5.494, 7.709], [1.703, 1.139, 6.641], [1.871, 2.587, 0.862], [4.453, 8.107, 5.4], [0.45, 6.422, 5.941], [0.226, 7.72, 1.036]], "N": [[0.41, 9.034, 9.968], [1.49, 0.84, 0.852], [8.481, 8.693, 5.161], [1.562, 9.844, 7.583], [9.723, 4.413, 8.813], [0.567, 10.124, 4.005], [3.511, 4.896, 7.807], [7.015, 9.468, 2.74], [7.102, 5.914, 4.562], [6.914, 4.677, 7.252], [4.081, 0.788, 7.645], [8.089, 9.554, 7.808], [0.328, 3.588, 1.129], [10.036, 7.545, 7.294], [3.453, 9.434, 9.674], [9.748, 1.418, 9.152], [1.789, 8.118, 1.952], [6.222, 6.82, 1.63]], "O": [[5.606, 1.922, 2.954], [0.013, 2.468, 3.672], [0.662, 7.219, 4.33], [2.673, 5.8, 3.253], [4.824, 9.066, 1.38], [3.57, 3.803, 5.135], [9.412, 4.851, 3.356], [3.846, 8.378, 7.147], [2.957, 8.348, 4.381], [9.347, 8.293, 2.307], [6.194, 0.081, 9.617], [1.917, 2.825, 6.875], [6.849, 5.517, 9.635], [6.106, 7.916, 9.221], [9.316, 5.309, 5.949], [9.995, 6.224, 0.463], [7.666, 3.403, 4.929], [1.793, 5.451, 6.014], [3.457, 0.398, 2.749], [7.565, 6.993, 7.098], [3.062, 0.685, 5.342], [5.18, 4.726, 3.063], [7.526, 3.142, 9.735], [7.996, 8.748, 0.228], [4.536, 1.321, 0.56], [8.122, 2.939, 2.27], [9.14, 0.445, 1.318], [5.032, 6.601, 6.14], [1.999, 5.102, 10.178], [1.973, 7.324, 8.545], [5.289, 7.576, 3.724], [4.281, 6.323, 9.742], [5.436, 9.681, 5.363], [5.705, 2.747, 8.08], [3.198, 2.978, 2.202], [8.273, 2.356, 7.407], [8.203, 0.972, 4.321], [4.899, 3.903, 9.952], [2.808, 2.884, 9.607], [10.193, 1.156, 6.117], [5.806, 1.805, 5.627]], "Si": [[7.176, 9.153, 9.191], [5.844, 6.621, 10.223], [6.008, 6.051, 3.206], [3.375, 4.55, 9.457], [4.811, 10.027, 0.094], [8.429, 4.84, 4.628], [8.314, 9.418, 1.666], [2.7, 4.188, 6.469], [0.03, 0.465, 0.127], [4.246, 1.673, 2.199], [6.503, 5.996, 6.23], [3.206, 9.663, 8.033], [9.634, 3.434, 2.485], [4.622, 0.785, 6.023], [2.096, 7.267, 3.357], [8.916, 2.888, 8.947], [8.574, 8.29, 6.767], [9.907, 1.11, 4.46], [5.856, 8.338, 2.332], [6.338, 4.043, 9.018], [0.842, 8.446, 8.347], [0.347, 4.858, 10.248]]}}, "run_times": ["melt and quench on the learned potential PET-MAD-S 1.6 (with VASP's single points, to correct its pressure), 6 runs (97 to 102 atoms): 4,289 to 6,555 s each on 4 vCPUs (AMD EPYC).", "r²SCAN+rVV10 relaxation in VASP, 6 runs (97 to 102 atoms): 188 to 352 s each on 16 vCPUs (AMD EPYC).", "r²SCAN response to a field in VASP, 4 runs (97 to 100 atoms): 546 to 1,167 s each on 16 vCPUs (AMD EPYC, Intel Xeon).", "r²SCAN+rVV10 force constants in VASP, 4 runs (97 to 100 atoms): 307 to 360 s each on 16 vCPUs (AMD EPYC, Intel Xeon).", "r²SCAN+rVV10 elastic constants in VASP, 6 runs (97 to 102 atoms): 430 to 936 s each on 16 vCPUs (AMD EPYC, Intel Xeon).", "HSE06 levels in VASP, 4 runs (97 to 100 atoms): 88 to 145 s each on 16 vCPUs (AMD EPYC).", "r²SCAN optical spectrum in VASP, 4 runs (97 to 100 atoms): 274 to 491 s each on 16 vCPUs (AMD EPYC, Intel Xeon)."]}